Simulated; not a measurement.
{"formula": "LiTl2GaF6", "space_group": "Fm-3m", "property": "orbital make-up of the electronic states", "method": {"name": "r²SCAN, with Löwdin's projections of the states", "program": "our DFT code", "known_error": "In our tests on 61 crystals, our DFT code and VASP agreed within 0.05 eV on a centre and 1 point on a share nine times in ten, but another choice of orbitals often changes a share by 10 to 60% of itself, and typically moves a centre by 0.1 eV, or by 0.3 for an early metal's d and 0.7 for a metal's p."}, "notes": ["Our DFT code projects the states on free atoms' orbitals, made orthogonal by Löwdin's method, and our own script averages over energy, so counts and shares are approximate.", "A shell's centre is the mean energy of the middle 80% of its filled states, over all its element's atoms, and its marks are the means around their 10% and 90% points. Its count includes its share of the bonds, so a formally empty shell has one too.", "What a shell has below the lowest energy that is counted, as in the 2s bands of N, O and F, is left out, so its count can be short.", "Energies are from the valence-band top, and states are counted down to −12 eV, or −17 for Tl 6s and Ga 4s. A shell may have gaps between its marks, so its centre is a mean and needn't be a level. Weight in a distant band can pull a mark far out, and the centre too.", "The shares of the highest filled and the lowest empty state are means over any states that are degenerate with them. Those within 0.3 eV can differ, since a flatter band nearby can outweigh that state.", "The rest of the states lies in shells that aren't named, such as most elements' outer s, or in no orbital, as between the atoms. Most metals' empty p shells aren't projected on, so their neighbours' counts and shares take in part of that weight.", "These states are calculated without spin–orbit coupling, which would split Tl 6p.", "The remaining notes are on the crystal's structure and ground state.", "Without spin–orbit coupling, the gap in r²SCAN of a halide of Tl or Pb is typically about 10% too narrow.", "With spin–orbit coupling a gap in r²SCAN is usually too narrow, so it needn't be nearer the real one than the gap without."], "caution": "The crystal's structure or ground state is in some doubt; see the notes after the results.", "structure": {"cell": {"a": 8.207}, "sites": [["Li", "4a", 0, 0, 0], ["Tl", "8c", 0.25, 0.25, 0.25], ["Ga", "4b", 0.5, 0.5, 0.5], ["F", "24e", 0.2665, 0, 0]], "relaxed_in": "r²SCAN", "starting_structure": "a calculated one from the Materials Project"}, "values": {"filled_shells": {"Tl 6s": {"electrons_per_atom": 1.8, "centre_eV": -1.67, "lower_mark_eV": -4.8, "upper_mark_eV": -0.1}, "Tl 6p": {"electrons_per_atom": 0.4, "centre_eV": -3.5, "lower_mark_eV": -4.6, "upper_mark_eV": -1.9}, "Ga 4s": {"electrons_per_atom": 0.4, "centre_eV": -6.46, "lower_mark_eV": -6.6, "upper_mark_eV": -6.3}, "Ga 4p": {"electrons_per_atom": 0.6, "centre_eV": -4.73, "lower_mark_eV": -5.0, "upper_mark_eV": -3.9}, "F 2p": {"electrons_per_atom": 5.6, "centre_eV": -3.18, "lower_mark_eV": -5.0, "upper_mark_eV": -2.0}}, "shares_within_0.3_eV_of_the_valence_band_top_percent": {"Tl 6s": 60, "F 2p": 37, "Tl 6p": 1, "Ga 4p": 1, "the rest": 1}, "shares_within_0.3_eV_of_the_conduction_band_bottom_percent": {"Tl 6p": 73, "F 2p": 9, "Ga 4s": 4, "Tl 6s": 1, "the rest": 14}, "shares_of_the_highest_filled_state_percent": {"Tl 6s": 67, "F 2p": 32, "the rest": 1}, "shares_of_the_lowest_empty_state_percent": {"Tl 6p": 75, "F 2p": 7, "Ga 4s": 3, "the rest": 15}}, "ground_state": {"method": "r²SCAN", "program": "our DFT code", "energy_above_hull_meV_per_atom": 10, "magnetic_order": "none"}, "notes_on_the_results": {"notes": ["The remaining notes are on the crystal's structure and ground state.", "The crystal lies 10 meV per atom above another structure of this formula, one from our own calculations in space group R-3m."]}, "run_times": {"this_property": ["Our DFT code, r²SCAN single point with density of states (10 atoms, 6×6×6 k-mesh, 12×12×12 k-mesh for the density of states): 3 s on 16 vCPUs (AMD EPYC)."]}}